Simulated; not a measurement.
{"formula": "SrCaO2", "space_group": "I4_1/amd", "property": "point defect", "of": {"defect": "Co on Ca's site"}, "method": {"name": "HSE06 supercell at one k-point, with the atoms held where r²SCAN left them after a search in PBEsol, and corrected for its size", "program": "VASP 6.6.1, with our DFT code for the band gap and the permittivities, and pydefect 0.10.1 for the correction", "known_error": "Twelve levels of V to Ni in five semiconductors, none an oxide or halide, lay 0.2 eV too near the valence band on average and up to 0.75."}, "notes": ["Charges from +3 to −3 were calculated, in a supercell of 64 atoms whose images lie 10.0 Å apart. There, at one mean-value k-point, away from Γ, VASP relaxed 41 defect structures with PBEsol, and then, with r²SCAN, the best at each charge that the defect held. A relaxation stops, often at its first step in the second functional, once it is predicted to gain under 4 meV more in the first or 8 meV in the second, and that gain is counted. One that runs out of steps may have up to 50 meV left. The size correction (after Kumagai and Oba) uses a static permittivity of 16 to 22 by axis.", "The remaining notes are on the crystal's structure and ground state.", "The gap in r²SCAN is typically 20 to 30% too narrow, by our tests."], "caution": "Some of these results are doubtful; see the notes after them.", "values": {"stable_charges": null, "transition_levels": null}, "structure": {"origin_choice": 2, "cell": {"a": 5, "c": 9.926}, "sites": [["Sr", "4a", 0, 0.75, 0.125], ["Ca", "4b", 0, 0.25, 0.375], ["O", "8e", 0, 0.25, 0.1351]], "relaxed_in": "r²SCAN", "starting_structure": "a calculated one from the Alexandria database"}, "ground_state": {"method": "r²SCAN", "program": "our DFT code", "energy_above_hull_meV_per_atom": 35, "magnetic_order": "none"}, "notes_on_the_results": {"notes": ["VASP then ran HSE06 on six of the defect's structures and on the perfect cell, with the atoms held. Those are the states that were stable in r²SCAN or might become so, with any other spin that lay lowest in PBEsol but that neither of the two could hold, and the hybrid hasn't tested any other charge. The valence-band top is the perfect cell's highest level, moved by r²SCAN's step from its k-point to the true top, and the gap of 5.0 eV is HSE06's by our DFT code.", "Its levels in HSE06 aren't settled, since not every run finished soundly.", "Counting from the valence-band top, the study from r²SCAN's energies, in the same gap, has (+3/+2) at 0.12 eV; (+2/+1) at 0.79 eV; (+1/0) at 2.00 eV; (0/−1) at 3.51 eV; (−1/−2) at 4.97 eV.", "These further numbers aren't settled. By HSE06's own states, at +2, +1, 0, −1 and −2, (+2/+1) lies 0.14 eV above the valence-band top, (+1/0) lies 1.57 eV above the valence-band top and (0/−1) lies 1.22 eV below the conduction-band bottom.", "The remaining notes are on the crystal's structure and ground state.", "Another structure of this formula, one from Alexandria in space group R-3m, lies 6 meV per atom below the crystal."]}, "run_times": {"this_property": ["Our DFT code, r²SCAN single point (8 atoms, 75 k-points): 4 s on 4 vCPUs (AMD EPYC).", "Our DFT code, HSE06 single point with band energies (8 atoms, 75 k-points, bands at 1 k-point): 17 s on 16 vCPUs (AMD EPYC).", "Our DFT code, r²SCAN single point with band energies (8 atoms, 147 k-points, bands at 4 k-points): 5 s on 4 vCPUs (AMD EPYC).", "Our DFT code, r²SCAN DFPT Γ-point phonons, permittivity and Born charges with their ground state (8 atoms, 75 k-points, further k-points of its own for the field's response): 26 s on 4 vCPUs (AMD EPYC).", "pydefect, finite-size charge corrections, 46 runs: 2 to 3 s each on 4 vCPUs, summing to 1.8 min.", "Its runs, timed or not, include those on the perfect crystal, and the semilocal search for the defect's structures."]}}